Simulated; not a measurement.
{"formula": "MgO", "space_group": "Fm-3m", "property": "surface energy and band edges", "of": {"face": "(1 0 0)", "termination": "MgO, with MgO at 2.10 Å beneath it as cut"}, "method": {"name": "r²SCAN on a slab, with HSE06 for the band edges that are marked so", "program": "dft", "known_error": "In our tests on ten faces, ionisation energies were on average 0.4 eV off in HSE06 and 0.8 in r²SCAN, and up to 1.1 and 1.7 too low (MgO), and seven faces' affinities 0.3 and 0.4 eV off on average, and up to 0.9 and 1.2; the surface energy is untested."}, "notes": ["The band edges are the crystal's own, and leave out the face's states in the gap.", "The cut breaks 22.6 Mg–O (2.10 Å) bonds per nm², for the two new faces together.", "The slab is bare and stoichiometric. A learned potential (PET-OMat) chose its cut and starting positions, from which r²SCAN relaxed it, with its middle held. A reconstruction may have been missed.", "The remaining notes are on the crystal's structure and ground state.", "The gap in r²SCAN is typically 20 to 30% too narrow, by our tests."], "caution": "The crystal's structure or ground state is in some doubt; see the notes after the results.", "structure": {"cell": {"a": 4.204}, "sites": [["Mg", "4a", 0, 0, 0], ["O", "4b", 0.5, 0.5, 0.5]], "relaxed_in": "r²SCAN", "starting_structure": "a measured one from the Crystallography Open Database", "slab": {"atoms": 20, "thickness_A": 21.0, "surface_cell": {"a": 2.97, "b": 2.97, "gamma": 90.0}}}, "values": {"surface_energy_J_per_m2": 1.09, "ionisation_energy_eV": 5.44, "electron_affinity_eV": -0.25, "ionisation_energy_hse06_eV": 6.1, "electron_affinity_hse06_eV": -0.44, "gap_at_face_eV": 4.34, "empty_surface_states_below_conduction_bottom_eV": 1.35, "tensile_surface_stress_averaged_over_directions_N_per_m": 3.5, "outer_atoms_move_out_from_slab_middle_A": {"Mg": -0.02, "O": 0.02}}, "measured": ["The measured ionisation energy is 7.15 ± 0.15 eV, on the (001) face, by photoelectron spectroscopy, on a thin film on silver (Jaouen et al., Applied Physics Letters, 2010).", "A measured value depends on the face, and on how clean and flat the surface was.", "Measured on MgO (Fm-3m): electron affinity 1 eV.", "Measured on MgO (Fm-3m): electron affinity 0.85 eV.", "Measured: ionisation energy 6.7 eV (rock-salt, (100) face).", "Measured: surface energy 1.2 J/m² (NaCl structure, (100) face, cleavage).", "Measured: surface energy 1.15 J/m² ((100) face, 293 K, effective fracture surface energy, may include plastic work, cleavage).", "Measured: surface energy 1.2 J/m² (periclase, single crystal, (100) face, 298 K, cleavage)."], "ground_state": {"method": "r²SCAN", "program": "dft", "energy_above_hull_meV_per_atom": 0, "magnetic_order": "none"}, "notes_on_the_results": {"notes": ["The remaining notes are on the crystal's structure and ground state.", "Learned potentials relaxed some other structures of this formula and put them higher, and DFT didn't calculate them, so one may still be lower."]}, "run_times": {"this_property": ["The learned potential PET-OMat, screening and relaxations of candidate slabs, 3 runs (at most 128 atoms): from 28 s (1 face) to 41 s (7 faces) on 16 vCPUs, summing to 1.7 min.", "r²SCAN relaxation in a fixed cell, 3 runs (cell with vacuum): from 9 s (14 atoms, 36 k-points, 3 steps) to 27 s (20 atoms, 24 k-points, 3 steps) on 4 vCPUs (Intel Xeon), summing to 50 s.", "r²SCAN relaxation in a fixed cell, 7 runs (cell with vacuum): from 15 s (28 atoms, 24 k-points, 3 steps) to 2.3 min (84 atoms, 8 k-points, 4 steps) on 16 vCPUs (Intel Xeon), summing to 4.9 min.", "r²SCAN single point, 16 runs: from 1 s (2 atoms, 588 k-points) to 57 s (28 atoms, 35 k-points, cell with vacuum) on 4 vCPUs (Intel Xeon), summing to 3.7 min.", "r²SCAN single point, 4 runs (cell with vacuum): from 13 s (42 atoms, 25 k-points) to 37 s (84 atoms, 15 k-points) on 16 vCPUs (Intel Xeon), summing to 1.7 min.", "r²SCAN single point with band energies, 5 runs (cell with vacuum): from 10 s (20 atoms, 49 k-points, bands at 38 k-points) to 1.9 min (56 atoms, 20 k-points, bands at 33 k-points) on 16 vCPUs (Intel Xeon), summing to 4.3 min.", "r²SCAN single point with band energies (2 atoms, 7×7×7 k-mesh, bands at 1 k-point): 1 s on 4 vCPUs (Intel Xeon).", "HSE06 single point, 6 runs: from 2 s (2 atoms, 7×7×7 k-mesh) to 5.0 min (60 atoms, 6 k-points, cell with vacuum) on 16 vCPUs (Intel Xeon), summing to 8.7 min.", "Together these used 6.0 vCPU-hours.", "These runs were for 5 cuts of its faces together."]}}